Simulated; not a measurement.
{"formula": "Y2Cu4GaSi3", "space_group": "P-4m2", "property": "relaxed structure and formation energy", "method": {"name": "r²SCAN", "program": "dft", "known_error": "On alloys and other crystals with few anions or none in our tests, it missed measured formation enthalpies by 0.05 eV per atom and volumes by 1.5% on average. Its competing phases and elements may have used any of our builds. Put on one zero, their energies agreed within 0.13 meV per atom in nine of ten, but about one magnetic run in fifty ended in another state."}, "notes": ["A learned potential took the relaxation's first steps, and DFT finished it. No distortion of lower symmetry was looked for, except any that an order of spins or orbitals brings, so the crystal may be unstable against one.", "The hull is built from a list of measured and predicted phases of these elements, in the same method. Most of those were relaxed by a learned potential and then loosely by DFT, which in a few left the potential's cell as it was.", "In our tests the cohesive energies of 22 transition metals missed by 0.4 eV per atom on average, and a compound carries its elements' errors in proportion.", "The states at the Fermi level are averaged over about 0.1 eV.", "A label such as Cu1 counts that element's sites, in the structure's order.", "The formation energy is relative to hcp Y (ferromagnetic in r²SCAN, unlike the real metal; the moments lower that metal by about 40 meV per Y atom), fcc Cu, α-Ga and diamond Si.", "Our list of phases has no other structure of this formula, so none was compared."], "structure": {"cell": {"a": 3.958, "c": 10.09}, "sites": [["Y", "2g", 0, 0.5, 0.2428], ["Cu", "1a", 0, 0, 0], ["Cu", "1b", 0.5, 0.5, 0], ["Cu", "2g", 0, 0.5, 0.6389], ["Ga", "1c", 0.5, 0.5, 0.5], ["Si", "1d", 0, 0, 0.5], ["Si", "2g", 0, 0.5, 0.8686]], "relaxed_in": "r²SCAN", "before_relaxation": {"source": "a calculated one from the Alexandria database", "space_group": "P-4m2", "cell": {"a": 3.999, "c": 10.105}, "sites": [["Y", "2g", 0, 0.5, 0.2423], ["Cu", "1a", 0, 0, 0], ["Cu", "1b", 0.5, 0.5, 0], ["Cu", "2g", 0, 0.5, 0.6395], ["Ga", "1c", 0.5, 0.5, 0.5], ["Si", "1d", 0, 0, 0.5], ["Si", "2g", 0, 0.5, 0.8695]]}}, "values": {"formation_energy_eV_per_atom": -0.578, "energy_above_hull_meV_per_atom": 21, "cohesive_energy_eV_per_atom": 4.64, "band_gap_eV": 0.0, "states_at_fermi_level_per_eV_per_atom": 0.29, "unenhanced_sommerfeld_coefficient_mJ_per_K2_per_mol_of_atoms": 0.67, "density_g_per_cm3": 6.16, "volume_Å3_per_atom": 15.81, "magnetic_order": "none", "dimensions_of_bonding": 3, "is_polar": false, "nearest_neighbours_Å": {"Cu–Si": 2.32, "Cu–Ga": 2.43, "Y–Si": 3.02}, "neighbours": {"Y": "6 Si (4 at 3.02 and 2 at 3.26 Å), 8 Cu (4 at 3.04 and 4 at 3.15 Å) and 2 Ga at 3.26 Å [1 more Si at 3.78 Å]", "Cu1 and Cu2": "4 Si at 2.38 Å, 4 Cu at 2.80 Å and 4 Y at 3.15 Å", "Cu3": "3 Si (1 at 2.32 and 2 at 2.43 Å), 2 Ga at 2.43 Å and 4 Y at 3.04 Å", "Ga": "4 Cu at 2.43 Å, 4 Si at 2.80 Å and 4 Y at 3.26 Å [distorted cuboctahedron]", "Si1": "4 Cu at 2.43 Å, 4 Ga at 2.80 Å and 4 Y at 3.26 Å [distorted cuboctahedron]", "Si2": "5 Cu (1 at 2.32 and 4 at 2.38 Å) and 4 Y at 3.02 Å"}, "shortest_distances_of_other_pairs_Å": {"Si–Si": 3.86, "Y–Y": 3.96, "Ga–Ga": 3.96}, "lowest_mixture_of_other_formulas": [{"formula": "YCu2Si2", "space_group": "I4/mmm", "share_of_atoms": 0.5, "formation_energy_eV_per_atom": -0.632, "structure_is_from": "the Materials Project"}, {"formula": "YCu2GaSi", "space_group": "I4mm", "share_of_atoms": 0.5, "formation_energy_eV_per_atom": -0.565, "structure_is_by_analogy": true}], "energy_above_that_mixture_meV_per_atom": 21}, "notes_on_the_results": {"notes": ["No lower state came from starting with parallel or opposed spins."]}, "run_times": {"relaxation_and_ground_state": ["The learned potential PET-MAD, first guess at the structure, which DFT may not use (10 atoms): 11 s on 4 vCPUs (AMD EPYC).", "r²SCAN single point, 11 runs: from 11 s (10 atoms, 64 k-points, spin-polarised) to 48 s (20 atoms, 98 k-points, spin-polarised, light settings) on 4 vCPUs (AMD EPYC), summing to 4.1 min.", "r²SCAN single point, 2 runs (20 atoms, spin-polarised, light settings): 19 s (100 k-points) and 23 s (128 k-points) on 16 vCPUs (AMD EPYC).", "r²SCAN relaxation (10 atoms, 256 k-points, 5 steps): 10 s on 16 vCPUs (Intel Xeon).", "r²SCAN single point with band energies (10 atoms, 294 k-points, bands at 149 k-points): 11 s on 16 vCPUs (AMD EPYC).", "Together these used 34 vCPU-minutes."]}}